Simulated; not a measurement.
{"formula": "CuIn2S4", "space_group": "I-4", "property": "magnetic ground state among collinear orders", "method": {"name": "r²SCAN", "program": "dft", "known_error": "On metals with no moment on V to Ni or in an f shell in our tests, it told rightly whether a magnet has a net moment or is an antiferromagnet in 4 of 7, gave moments to 7 of 18 that have no magnetic order, and made weak magnets' moments several times too large. Its competing phases and elements may have used any of our builds. Put on one zero, their energies agreed within 0.13 meV per atom in nine of ten, but about one magnetic run in fifty ended in another state."}, "notes": ["The moments are spins alone, and a site's is that within a sphere whose radius is about 0.4 of its atom's shortest bond."], "caution": "Some of these results are doubtful; see the notes after them.", "values": {"magnetic_order": "ferromagnetic", "kind_of_order_is_decided_in_this_method": false, "net_moment_μB_per_formula_unit": 0.81, "magnetisation_T": 0.058, "site_moments_μB": {"Cu": 0.3, "S": 0.08}, "spin_polarisation_at_fermi_level_percent": -59, "list_of_orders": [{"order": "parallel spins", "energy_meV_per_magnetic_atom": 0}, {"order": "spins opposed in none of the Cu–Cu pairs at 5.39 Å and all at 6.80 Å", "energy_meV_per_magnetic_atom": 3.6}, {"order": "spins opposed in all of the Cu–Cu pairs at 5.39 Å and half at 6.80 Å", "energy_meV_per_magnetic_atom": 6.3}, {"order": "no moments", "energy_meV_per_magnetic_atom": 7.8}]}, "structure": {"cell": {"a": 5.394, "c": 11.268}, "sites": [["Cu", "2a", 0, 0, 0], ["In", "2b", 0, 0, 0.5], ["In", "2c", 0, 0.5, 0.25], ["S", "8g", 0.216, 0.2518, 0.874]], "relaxed_in": "r²SCAN", "starting_structure": "a calculated one from the Open Quantum Materials Database"}, "ground_state": {"method": "r²SCAN", "program": "dft", "energy_above_hull_meV_per_atom": 101}, "notes_on_the_results": {"notes": ["By their coarse meshes of k-points, the list's energies can be several meV off.", "The polarisation is averaged over about 0.1 eV, and is negative since it favours the minority spin.", "In a separate calculation of its elastic constants at 0 K, a strain lowered the structure's energy, so it came out mechanically unstable. These values are for it undistorted.", "Another structure of this formula, one from the Materials Project in space group Fd-3m, lies 35 meV per atom below the crystal.", "The magnetic order is undecided, since the lowest states are too close to rank with confidence. One of them has opposed spins and no net moment, and the values are for another. DFT often gives a metal weak moments that the real one lacks, so this one's may not be real.", "This is the lowest state found from seven collinear starts. The list's distances and energies, per Cu, are from rougher runs with fewer k-points, on the structure relaxed from parallel spins. With the full k-points, and relaxed only where that promised a gain, the best other state lies 2.5 meV per Cu higher. The list leaves out further states, from +10.0 up.", "It isn't a half-metal: the majority spin has a gap of 1.70 eV, but the Fermi level lies 0.14 eV below it."]}}